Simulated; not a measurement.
{"formula": "CaMgIrGe2", "space_group": "I-4m2", "property": "relaxed structure and formation energy", "method": {"name": "r²SCAN", "program": "dft", "known_error": "On alloys and other crystals with few anions or none in our tests, it missed measured formation enthalpies by 0.05 eV per atom and volumes by 1.5% on average. Its competing phases and elements may have used any of our builds. Put on one zero, their energies agreed within 0.13 meV per atom in nine of ten, but about one magnetic run in fifty ended in another state."}, "notes": ["A learned potential took the relaxation's first steps, and DFT finished it. No distortion of lower symmetry was looked for, except any that an order of spins or orbitals brings, so the crystal may be unstable against one.", "The values with spin–orbit coupling rest on a further run, with no atom moved. All the others leave it out.", "The hull is built from a list of measured and predicted phases of these elements, in the same method. Most of those were relaxed by a learned potential and then loosely by DFT, which in a few left the potential's cell as it was.", "In our tests the cohesive energies of 22 transition metals missed by 0.4 eV per atom on average, and a compound carries its elements' errors in proportion.", "The states at the Fermi level are averaged over about 0.1 eV.", "The formation energy is relative to fcc Ca, hcp Mg, fcc Ir and diamond Ge.", "Our list of phases has no other structure of this formula, so none was compared."], "structure": {"cell": {"a": 4.114, "c": 11.161}, "sites": [["Ca", "2a", 0, 0, 0], ["Mg", "2c", 0, 0.5, 0.25], ["Ir", "2d", 0, 0.5, 0.75], ["Ge", "4e", 0, 0, 0.3868]], "relaxed_in": "r²SCAN", "before_relaxation": {"source": "a calculated one from the Alexandria database", "space_group": "I-4m2", "cell": {"a": 4.145, "c": 11.27}, "sites": [["Ca", "2a", 0, 0, 0], ["Mg", "2c", 0, 0.5, 0.25], ["Ir", "2d", 0, 0.5, 0.75], ["Ge", "4e", 0, 0, 0.3869]]}}, "values": {"formation_energy_eV_per_atom": -0.537, "energy_above_hull_meV_per_atom": 93, "cohesive_energy_eV_per_atom": 4.27, "band_gap_eV": 0.0, "states_at_fermi_level_per_eV_per_atom": 0.57, "unenhanced_sommerfeld_coefficient_mJ_per_K2_per_mol_of_atoms": 1.35, "density_g_per_cm3": 7.06, "volume_Å3_per_atom": 18.89, "magnetic_order": "none", "formation_energy_with_spin_orbit_eV_per_atom": -0.533, "band_gap_with_spin_orbit_eV": 0.0, "states_at_fermi_level_with_spin_orbit_per_eV_per_atom": 0.6, "dimensions_of_bonding": 3, "is_polar": false, "nearest_neighbours_Å": {"Ge–Ge": 2.53, "Ir–Ge": 2.56, "Mg–Ge": 2.56, "Ca–Ge": 3.17}, "neighbours": {"Ca": "8 Ge at 3.17 Å, 4 Mg at 3.47 Å and 4 Ir at 3.47 Å", "Mg": "4 Ge at 2.56 Å, 4 Ir at 2.91 Å and 4 Ca at 3.47 Å", "Ir": "4 Ge at 2.56 Å, 4 Mg at 2.91 Å and 4 Ca at 3.47 Å", "Ge": "1 Ge at 2.53 Å, 2 Mg at 2.56 Å, 2 Ir at 2.56 Å and 4 Ca at 3.17 Å"}, "lowest_mixture_of_other_formulas": [{"formula": "Mg2IrGe", "space_group": "P6_3/mmc", "share_of_atoms": 0.4, "formation_energy_eV_per_atom": -0.527, "structure_is_from": "OQMD"}, {"formula": "CaIr2Ge2", "space_group": "I4/mmm", "share_of_atoms": 0.25, "formation_energy_eV_per_atom": -0.736, "structure_is_from": "the Materials Project"}, {"formula": "CaGe", "space_group": "Cmcm", "share_of_atoms": 0.2, "formation_energy_eV_per_atom": -0.757, "structure_is_from": "the Materials Project"}, {"formula": "CaGe2", "space_group": "R-3m", "share_of_atoms": 0.15, "formation_energy_eV_per_atom": -0.56, "structure_is_from": "the Materials Project"}], "energy_above_that_mixture_meV_per_atom": 93}, "notes_on_the_results": {"notes": ["No lower state came from starting with parallel or opposed spins."]}, "run_times": {"relaxation_and_ground_state": ["The learned potential PET-MAD, first guess at the structure, which DFT may not use (5 atoms): 11 s on 4 vCPUs (AMD EPYC).", "r²SCAN single point, 9 runs: from 7 s (5 atoms, 400 k-points, light settings) to 32 s (10 atoms, 200 k-points, spin-polarised, light settings) on 4 vCPUs (Intel Xeon), summing to 2.2 min.", "r²SCAN single point (10 atoms, 288 k-points, spin-polarised, light settings): 24 s on 16 vCPUs (Intel Xeon).", "r²SCAN relaxation (5 atoms, 400 k-points, 3 steps): 15 s on 4 vCPUs (Intel Xeon).", "r²SCAN single point with band energies (5 atoms, 512 k-points, bands at 187 k-points): 33 s on 4 vCPUs (Intel Xeon).", "r²SCAN single point with density of states (5 atoms, 243 k-points, 1,944-point k-mesh for the density of states): 13 s on 4 vCPUs (Intel Xeon).", "r²SCAN+SOC single point with density of states (5 atoms, 243 k-points, 1,944-point k-mesh for the density of states): 27 s on 16 vCPUs (Intel Xeon).", "Together these used 27 vCPU-minutes."]}}